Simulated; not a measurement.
{"formula": "Ta2N3", "space_group": "Pnma", "property": "phonon spectrum", "method": {"name": "harmonic phonons by finite displacements in r²SCAN", "program": "Our DFT code for the forces and phonopy 4.13 for the interpolation, with our own scripts for the force constants and sums", "known_error": "In our tests of r²SCAN, 11 of 136 crystals with a measured structure had an imaginary mode, and in 7 crystals whose lowest mode was at 20i to 73i cm⁻¹, VASP's lay within 9 cm⁻¹ of it."}, "notes": ["The force constants are from frozen waves at 9 distinct wavevectors, on a superlattice that is at least 11 Å across.", "The electrons are smeared by 0.15 eV, which weakens any anomaly that comes from the Fermi surface.", "The zone's boundary is listed only where a wave doubles the cell.", "In a metal an imaginary mode can depend on the functional: in our test on a compound without moments, one of about 70i cm⁻¹ in r²SCAN was a real 75 in PBEsol.", "The k-points can move a metal's low modes far: in our tests a denser mesh raised one by half in one metal, and made a large imaginary one real in another.", "The dispersion's lines are in the reciprocal axes of the conventional cell, and run from Γ up to the wave that doubles the primitive cell. A point with * is interpolated, which is least sure for the lowest branches, and can make a real mode imaginary.", "A negative frequency is an imaginary one.", "Wavevectors q are in the reciprocal axes of the conventional cell.", "The values leave out spin–orbit coupling."], "caution": "Some of these results are doubtful; see the notes after them.", "structure": {"cell": {"a": 8.19, "b": 2.981, "c": 8.148}, "sites": [["Ta", "4c", 0.021, 0.25, 0.1869], ["Ta", "4c", 0.1938, 0.25, 0.5051], ["N", "4c", 0.121, 0.25, 0.9515], ["N", "4c", 0.2802, 0.25, 0.1998], ["N", "4c", 0.4535, 0.25, 0.8747]], "relaxed_in": "r²SCAN", "starting_structure": "a calculated one from the Materials Cloud three-dimensional crystals database, as copied in the data set Massive Atomic Diversity"}, "values": {"has_imaginary_modes": true, "most_imaginary_frequency_cm-1": -117, "most_imaginary_at": "q = (0, 1/2, 0)", "highest_frequency_cm-1": 793, "optical_frequencies_at_gamma_cm-1": [64, 65, 105, 120, 120, 127, 132, 134, 135, 138, 146, 158, 164, 169, 181, 186, 200, 205, 220, 228, 246, 375, 404, 404, 405, 417, 435, 465, 474, 483, 487, 499, 499, 518, 520, 543, 552, 552, 571, 571, 576, 582, 615, 626, 631, 637, 640, 645, 649, 661, 663, 664, 683, 697, 743, 756, 793], "frequencies_at_zone_boundary_cm-1": {"q = (0, 1/2, 0)": [-117, -117, 91, 91, 131, 131, 133, 133, 151, 151, 152, 152, 163, 163, 163, 163, 184, 184, 193, 193, 241, 241, 251, 251, 372, 372, 382, 382, 442, 442, 476, 476, 479, 479, 521, 521, 522, 522, 551, 551, 571, 571, 587, 587, 609, 609, 609, 609, 622, 622, 666, 666, 675, 675, 683, 683, 735, 735, 776, 776], "q = (0, 1/2, 1/2)": [-97, -97, 89, 89, 131, 131, 144, 144, 148, 148, 156, 156, 156, 156, 169, 169, 188, 188, 188, 188, 235, 235, 257, 257, 371, 371, 395, 395, 450, 450, 452, 452, 502, 502, 508, 508, 534, 534, 551, 551, 565, 565, 574, 574, 593, 593, 629, 629, 645, 645, 660, 660, 668, 668, 692, 692, 732, 732, 773, 773], "q = (1/2, 0, 0)": [38, 38, 70, 70, 99, 99, 119, 119, 122, 122, 130, 130, 144, 144, 144, 144, 165, 165, 207, 207, 212, 212, 240, 240, 400, 400, 408, 408, 413, 413, 451, 451, 495, 495, 502, 502, 522, 522, 557, 557, 559, 559, 578, 578, 599, 599, 622, 622, 634, 634, 640, 640, 649, 649, 692, 692, 726, 726, 776, 776], "q = (1/2, 1/2, 1/2)": [39, 39, 39, 39, 134, 134, 134, 134, 160, 160, 160, 160, 169, 169, 169, 169, 185, 185, 185, 185, 245, 245, 245, 245, 388, 388, 388, 388, 455, 455, 455, 455, 498, 498, 498, 498, 538, 538, 538, 538, 573, 573, 573, 573, 613, 613, 613, 613, 659, 659, 659, 659, 673, 673, 673, 673, 754, 754, 754, 754], "q = (1/2, 1/2, 0)": [48, 48, 48, 48, 130, 130, 130, 130, 153, 153, 153, 153, 175, 175, 175, 175, 187, 187, 187, 187, 244, 244, 244, 244, 383, 383, 383, 383, 458, 458, 458, 458, 493, 493, 493, 493, 549, 549, 549, 549, 585, 585, 585, 585, 598, 598, 598, 598, 646, 646, 646, 646, 684, 684, 684, 684, 755, 755, 755, 755], "q = (0, 0, 1/2)": [65, 65, 75, 75, 99, 99, 111, 111, 116, 116, 131, 131, 138, 138, 143, 143, 178, 178, 195, 195, 221, 221, 228, 228, 385, 385, 421, 421, 428, 428, 440, 440, 493, 493, 510, 510, 522, 522, 544, 544, 548, 548, 583, 583, 592, 592, 614, 614, 629, 629, 647, 647, 667, 667, 691, 691, 730, 730, 769, 769], "q = (1/2, 0, 1/2)": [76, 76, 81, 81, 95, 95, 97, 97, 131, 131, 132, 132, 145, 145, 147, 147, 171, 171, 177, 177, 224, 224, 233, 233, 392, 392, 418, 418, 424, 424, 434, 434, 498, 498, 508, 508, 521, 521, 529, 529, 549, 549, 593, 593, 595, 595, 624, 624, 628, 628, 629, 629, 661, 661, 704, 704, 744, 744, 758, 758]}, "dispersion_cm-1": {"(ζ, 0, 0)": {"ζ = 0": [0, 0, 0, 64, 65, 105, 120, 120, 127, 132, 134, 135, 138, 146, 158, 164, 169, 181, 186, 200, 205, 220, 228, 246, 375, 404, 405, 405, 417, 435, 465, 474, 483, 487, 499, 499, 518, 520, 543, 552, 552, 571, 571, 576, 582, 615, 626, 631, 637, 640, 645, 649, 661, 663, 664, 683, 697, 743, 756, 793], "ζ = 1/4*": [20, 37, 56, 68, 74, 95, 118, 120, 128, 128, 134, 136, 138, 146, 152, 159, 162, 171, 196, 207, 209, 216, 232, 244, 380, 404, 405, 406, 413, 440, 451, 461, 478, 489, 506, 510, 514, 529, 538, 553, 561, 567, 574, 578, 590, 607, 622, 629, 636, 638, 639, 644, 653, 659, 678, 686, 711, 738, 762, 788], "ζ = 1/2": [38, 38, 70, 70, 99, 99, 119, 119, 122, 122, 130, 130, 144, 144, 144, 144, 165, 165, 207, 207, 212, 212, 240, 240, 400, 400, 408, 408, 413, 413, 451, 451, 495, 495, 502, 502, 522, 522, 557, 557, 559, 559, 578, 578, 599, 599, 622, 622, 634, 634, 640, 640, 649, 649, 692, 692, 726, 726, 776, 776]}, "(0, ζ, 0)": {"ζ = 0": [0, 0, 0, 64, 65, 105, 120, 120, 127, 132, 134, 135, 138, 146, 158, 164, 169, 181, 186, 200, 205, 220, 228, 246, 375, 404, 405, 405, 417, 435, 465, 474, 483, 487, 499, 499, 518, 520, 543, 552, 552, 571, 571, 576, 582, 615, 626, 631, 637, 640, 645, 649, 661, 663, 664, 683, 697, 743, 756, 793], "ζ = 1/4*": [64, 67, 82, 99, 108, 113, 120, 127, 138, 138, 156, 159, 166, 168, 170, 172, 182, 187, 193, 204, 212, 219, 222, 225, 374, 376, 378, 405, 434, 441, 445, 475, 483, 503, 503, 512, 513, 531, 540, 557, 560, 567, 573, 574, 594, 601, 633, 638, 639, 641, 647, 653, 657, 667, 676, 685, 702, 732, 745, 793], "ζ = 1/2": [-117, -117, 91, 91, 131, 131, 133, 133, 151, 151, 152, 152, 163, 163, 163, 163, 184, 184, 193, 193, 241, 241, 251, 251, 372, 372, 382, 382, 442, 442, 476, 476, 479, 479, 521, 521, 522, 522, 551, 551, 571, 571, 587, 587, 609, 609, 609, 609, 622, 622, 666, 666, 675, 675, 683, 683, 735, 735, 776, 776]}, "(0, 0, ζ)": {"ζ = 0": [0, 0, 0, 64, 65, 105, 120, 120, 127, 132, 134, 135, 138, 146, 158, 164, 169, 181, 186, 200, 205, 220, 228, 246, 375, 404, 405, 405, 417, 435, 465, 474, 483, 487, 499, 499, 518, 520, 543, 552, 552, 571, 571, 576, 582, 615, 626, 631, 637, 640, 645, 649, 661, 663, 664, 683, 697, 743, 756, 793], "ζ = 1/24*": [-1, 7, 10, 63, 67, 105, 120, 120, 127, 132, 132, 135, 138, 146, 159, 164, 169, 182, 186, 200, 206, 220, 228, 246, 375, 401, 405, 407, 417, 435, 464, 474, 484, 485, 499, 500, 518, 520, 543, 552, 552, 569, 574, 577, 582, 615, 626, 630, 636, 640, 647, 649, 661, 661, 668, 684, 697, 743, 756, 793], "ζ = 1/4*": [22, 39, 59, 75, 90, 100, 107, 113, 119, 130, 131, 131, 140, 145, 150, 159, 172, 182, 189, 199, 212, 220, 226, 240, 379, 391, 409, 419, 423, 431, 448, 464, 478, 497, 507, 510, 517, 517, 543, 548, 550, 557, 579, 585, 585, 606, 615, 623, 626, 637, 644, 653, 661, 665, 687, 687, 704, 750, 750, 787], "ζ = 1/2": [65, 65, 75, 75, 99, 99, 111, 111, 116, 116, 131, 131, 138, 138, 143, 143, 178, 178, 195, 195, 221, 221, 228, 228, 385, 385, 421, 421, 428, 428, 440, 440, 493, 493, 510, 510, 522, 522, 544, 544, 548, 548, 583, 583, 592, 592, 614, 614, 629, 629, 647, 647, 667, 667, 691, 691, 730, 730, 769, 769]}}, "density_of_states": {"bin_width_cm-1": 40, "percent_of_modes": [0, 3, 5, 12, 10, 7, 1, 0, 0, 5, 3, 5, 7, 7, 8, 8, 7, 4, 4, 2], "percent_imaginary": 0.7}, "mean_frequency_cm-1": null, "zero_point_energy_meV_per_atom": null, "vibrational_entropy_J_per_K_mol_atoms": null, "isochoric_heat_capacity_J_per_K_mol_atoms": null}, "ground_state": {"method": "r²SCAN", "program": "our DFT code", "energy_above_hull_meV_per_atom": 55, "magnetic_order": "none"}, "notes_on_the_results": {"notes": ["The imaginary modes weren't calculated again with more k-points, although too few can make one where the bands are steep.", "There are imaginary modes at 2 of the 9 wavevectors that were calculated. The lowest calculated mode is 117i cm⁻¹ at q = (0, 1/2, 0). It has 95% of its kinetic energy on Ta. Ta moves furthest. So the crystal, as calculated, would distort at 0 K, unless zero-point motion prevents it. Heat can make such a structure stable, which harmonic phonons can't show.", "The sums over the modes don't count as values, since they need every mode to be real. With every imaginary mode, which is 0.7% of all, taken as a real one of the same size, the sums over the zone give a mean frequency of 402 cm⁻¹, a zero-point energy of 74.8 meV per atom, and at 298 K an entropy of 18.2 and a heat capacity of 17.8 J/(K·mol of atoms). The lowest gap in the spectrum runs from 257 to 358 cm⁻¹."]}, "run_times": {"this_property": ["Our DFT code, r²SCAN single point, 113 runs: from 27 s (20 atoms, 720 k-points) to 7.6 min (80 atoms, 180 k-points) on 16 vCPUs (AMD EPYC), summing to 6.5 h.", "phonopy, phonon spectrum and thermal properties from given force constants (20 atoms): 2 s on 4 vCPUs (AMD EPYC).", "phonopy, phonon density of states from given force constants (20 atoms): 2 s on 4 vCPUs (AMD EPYC).", "phonopy, phonon dispersion from given force constants (20 atoms): 2 s on 4 vCPUs (AMD EPYC).", "Together these used 104 vCPU-hours."]}}